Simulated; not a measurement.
{"formula": "Mg4PdPt5", "space_group": "Pmmm", "property": "Bader charges", "method": {"name": "r²SCAN, with Bader's analysis of the density", "program": "our DFT code", "known_error": "In our tests on over 100 crystals, our DFT code's and VASP's mean charges of an element differed by 0.01 e in the median, and by about 0.3 e at most, in perchlorates, where our DFT code's match a calculation with all the electrons."}, "notes": ["Sites are numbered by element in the order of the structure's list, and are given only where an element's atoms differ by 0.05 e or more.", "A Bader charge is not an oxidation state: in a salt it's usually smaller, and in an alloy it also counts how the atoms share the space.", "Our own script averages the atoms' charges, and gives any maximum of the density on a bond between two like atoms of a non-metal or metalloid to those atoms.", "Electrons between the atoms, as in an electride, count as an atom's unless the density has a maximum there.", "The values leave out spin–orbit coupling."], "values": {"mean_charges_e": {"Mg": 1.62, "Pd": -0.05, "Pt": -1.29}, "charges_of_unlike_sites_e": {"Pt1": -1.57, "Pt2": -0.9, "Pt3": -1.53}, "mean_basin_volumes_Å3": {"Mg": 5.2, "Pd": 15.1, "Pt": 23.7}}, "structure": {"cell": {"a": 2.897, "b": 3.685, "c": 14.471}, "sites": [["Mg", "2q", 0, 0, 0.1935], ["Mg", "2q", 0, 0, 0.3985], ["Pd", "1a", 0, 0, 0], ["Pt", "1h", 0.5, 0.5, 0.5], ["Pt", "2t", 0.5, 0.5, 0.1018], ["Pt", "2t", 0.5, 0.5, 0.3002]], "relaxed_in": "r²SCAN", "starting_structure": "a calculated one from the Alexandria database"}, "ground_state": {"method": "r²SCAN", "program": "our DFT code", "energy_above_hull_meV_per_atom": 46, "magnetic_order": "none"}, "run_times": {"this_property": ["Our DFT code, r²SCAN single point with Bader charges (10 atoms, 588 k-points): 33 s on 4 vCPUs (AMD EPYC)."]}}